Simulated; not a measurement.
{"formula": "Y4IrSn3", "space_group": "Pmm2", "property": "Mössbauer parameters", "of": {"nucleus": "193Ir"}, "method": {"name": "r²SCAN", "program": "dft", "known_error": "These runs use's own PAW data, which differ from the ground state's."}, "notes": ["Spin–orbit coupling is left out, which can move the gradients at and beside Ir and Sn. In our tests it moved some heavy elements' by next to nothing, and Bi's in Bi₂Se₃ by over half."], "structure": {"cell": {"a": 4.352, "b": 4.297, "c": 11.166}, "sites": [["Y", "1a", 0, 0, 0], ["Y", "1b", 0, 0.5, 0.4544], ["Y", "1c", 0.5, 0, 0.6963], ["Y", "1d", 0.5, 0.5, 0.2026], ["Ir", "1a", 0, 0, 0.2551], ["Sn", "1b", 0, 0.5, 0.742], ["Sn", "1c", 0.5, 0, 0.4165], ["Sn", "1d", 0.5, 0.5, 0.9237]], "relaxed_in": "r²SCAN", "starting_structure": "a guess, made by putting other elements into a known structure and scaling its cell"}, "values": {"sites": {"Ir": {"isomer_shift_mm_per_s": 1.23, "quadrupole_splitting_mm_per_s": 2.1, "Vzz_1e21_V_per_m2": 13.3, "asymmetry": 0.36, "Vzz_axis": "along b"}}}, "ground_state": {"method": "r²SCAN", "program": "dft", "energy_above_hull_meV_per_atom": 87, "magnetic_order": "none"}, "notes_on_the_results": {"notes": ["The parameters are for atoms at rest. Velocities are for the γ ray of 73 keV. The splitting has the sign of eQVzz, for the ground level's tabulated quadrupole moment Q of +751 mb (Stone, IAEA, INDC(NDS)-0833, 2021).", "By Löwdin's projections in the DFT code, Ir's d orbitals hold 8.15 electrons, and dxy + dx²−y² − (dxz + dyz)/2 − dz² is −0.10, with z along the axis of Vzz. These counts move charge from anions to cations, so they compare only between sites with like neighbours, and to about 0.03 electron. A positive imbalance makes Vzz more positive, but uneven p orbitals, which aren't counted, often outweigh it.", "The isomer shift is against Ir metal, from the density at the nucleus by a straight line that is fitted to the measured shifts of 7 sites. So few sites make the known error itself unsure, and five of them are complex ions, which we calculated in salts of our own choice."]}, "run_times": {"this_property": ["r²SCAN single point with electric field gradients (8 atoms, 1,980 k-points): 1.8 min on 4 vCPUs (Intel Xeon).", "r²SCAN single point with electric field gradients on a coarser k-mesh as a check (8 atoms, 880 k-points): 88 s on 4 vCPUs (Intel Xeon).", "r²SCAN single point (8 atoms, 432 k-points): 49 s on 4 vCPUs (AMD EPYC).", "Together these used 16 vCPU-minutes."]}}